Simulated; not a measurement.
{"formula": "Na2AgPdBr6", "space_group": "P1", "property": "magnetic ground state among collinear orders", "method": {"name": "r²SCAN+rVV10", "program": "our DFT code", "known_error": "On oxides and halides that come out as metals without a U in our tests, it told rightly whether a magnet has a net moment or is an antiferromagnet in 25 of 44, and gave moments to 32 of 38 that have no magnetic order. Its competing phases and elements may have used any of our builds. Put on one zero, their energies agreed within 0.13 meV per atom in nine of ten, but about one magnetic run in fifty ended in another state."}, "notes": ["The moments are spins alone, and a site's is that within a sphere whose radius is about 0.4 of its atom's shortest bond.", "A label such as Br5 counts that element's sites, in the structure's order.", "The polarisation is averaged over about 0.1 eV.", "Without a U, r²SCAN+rVV10 can turn an insulating oxide or halide with moments into a metal.", "r²SCAN+rVV10 can give a metal moments that are too large, or that the real one lacks, and can choose the wrong order."], "caution": "Some of these results are doubtful; see the notes after them.", "values": {"magnetic_order": "ferromagnetic", "kind_of_order_is_decided_in_this_method": false, "net_moment_μB_per_formula_unit": 1.0, "magnetisation_T": 0.044, "site_moments_μB": {"Pd": 0.59, "Br5": 0.04, "Br4": 0.04, "Br1": 0.04, "Br6": 0.07, "Br3": 0.06, "Br2": 0.04}, "spin_polarisation_at_fermi_level_percent": 94, "whole_band_gap_of_the_insulating_spin_eV": 0.86, "list_of_orders": [{"order": "parallel spins", "energy_meV_per_magnetic_atom": 0}, {"order": "spins opposed in none of the Pd–Pd pairs at 7.03 Å, all at 7.07 Å and all at 7.31 Å", "energy_meV_per_magnetic_atom": 21}, {"order": "spins opposed in all of the Pd–Pd pairs at 7.03 Å, all at 7.07 Å and none at 7.31 Å", "energy_meV_per_magnetic_atom": 22}, {"order": "spins opposed in none of the Pd–Pd pairs at 7.03 Å, all at 7.07 Å and none at 7.31 Å (0.5 μB on Pd)", "energy_meV_per_magnetic_atom": 29}]}, "structure": {"cell": {"a": 7.028, "b": 7.064, "c": 7.304, "alpha": 61.89, "beta": 61.54, "gamma": 60.67}, "sites": [["Na", "1a", 0, 0, 0], ["Na", "1a", 0.4884, 0.4923, 0.5205], ["Ag", "1a", 0.1965, 0.1955, 0.4067], ["Pd", "1a", 0.6926, 0.6928, 0.9159], ["Br", "1a", 0.0425, 0.8222, 0.6777], ["Br", "1a", 0.3383, 0.5707, 0.1598], ["Br", "1a", 0.4474, 0.0485, 0.6705], ["Br", "1a", 0.5705, 0.9217, 0.1637], ["Br", "1a", 0.8216, 0.4512, 0.6778], ["Br", "1a", 0.9259, 0.3349, 0.1695]], "relaxed_in": "r²SCAN+rVV10", "starting_structure": "a calculated one from the Alexandria database"}, "ground_state": {"method": "r²SCAN+rVV10", "program": "our DFT code", "energy_above_hull_meV_per_atom": 35}, "repeats": [{"of": "relaxation and ground state", "report": ["VASP relaxed Na₂AgPdBr₆ again in r²SCAN+rVV10, from our DFT code's structure but with its own starting spins, with VASP's own PAW files and energies of the elements. Our DFT code's values are in brackets.", "It has space group P1, with a = 7.018 Å (7.028 Å), b = 7.059 Å (7.064 Å), c = 7.302 Å (7.304 Å), α = 61.91° (61.89°), β = 61.65° (61.54°), γ = 60.66° (60.67°), and no atom shifted by more than 0.012 Å within the cell.", "Formation energy: −0.922 eV per atom (−0.916).", "Volume: 26.38 Å³ per atom (26.43).", "Gap: 0.00 eV (0.00).", "Net moment: 1.00 μB per formula unit (1.00).", "Largest site moment: 0.60 μB (0.59).", "Magnetism: undecided, since the lowest states are too close to rank with confidence. One has opposed spins and no net moment, and the results here are for another, which is ferromagnetic, with a net moment of 1.00 μB per formula unit (μ₀M = 0.044 T). The moments within atomic spheres, whose radii are about 0.4 of each atom's shortest bond and so grow with it, are Pd 0.60, Br5 0.04, Br4 0.04, Br1 0.04, Br6 0.07, Br3 0.06, Br2 0.04 μB.", "This is the lowest state found from 13 collinear starts. On the structure relaxed from parallel spins, rougher runs with fewer k-points give the states these energies in meV per Pd, by the share of Pd–Pd pairs that are opposed: parallel, 0; all at 7.02 Å, all at 7.06 Å and none at 7.31 Å, +19.8; half at 7.02 Å, half at 7.06 Å and half at 7.31 Å (0.4 μB on Pd), +23; none at 7.02 Å, all at 7.06 Å and all at 7.31 Å, +24. With each relaxed and with the full k-points, the best other state lies 3.0 meV per Pd higher. The list leaves out further states, from +28 up."], "run_times": {"this_calculation": ["VASP, r²SCAN+rVV10 single point, 20 runs (light settings): from 2.9 min (10 atoms, 3×3×3 k-mesh, spin-polarised) to 27 min (40 atoms, 20 k-points, spin-polarised) on 16 vCPUs, summing to 3.0 h.", "VASP, r²SCAN+rVV10 single point, 3 runs (spin-polarised): from 24 min (20 atoms, 112 k-points) to 57 min (40 atoms, 56 k-points) on 32 vCPUs (AMD EPYC), summing to 1.8 h.", "The learned potential PET-OMat, finite-difference Hessian to precondition DFT's relaxation, 6 runs: from 12 s (10 atoms) to 20 s (40 atoms) on 4 vCPUs, summing to 85 s.", "VASP, r²SCAN+rVV10 relaxation, 6 runs (spin-polarised): from 25 min (10 atoms, 100 k-points, 5 steps) to 2.5 h (40 atoms, 24 k-points, 6 steps) on 32 vCPUs, summing to 5.2 h.", "VASP, r²SCAN+rVV10 single point with band energies (10 atoms, 224 k-points, bands at 392 k-points, spin-polarised): 31 min on 32 vCPUs (Intel Xeon).", "Together these used 287 vCPU-hours."]}}], "notes_on_the_results": {"notes": ["By their coarse meshes of k-points, the list's energies can be several meV off.", "The magnetic order is undecided, since the lowest states are too close to rank with confidence. One of them has opposed spins and no net moment, and the values are for another.", "This is the lowest state found from 17 collinear starts. The list's distances and energies, per Pd, are from rougher runs with fewer k-points, on the structure relaxed from parallel spins. With the two compared states relaxed and with the full k-points, the best other state lies 1.6 meV per Pd higher. The list leaves out further states, from +31 up.", "The best other state, which lay at +21 meV per Pd in the rougher runs, has relaxed into a structure that differs from the ground state's by a strain of up to 2.8% and shifts of up to 0.12 Å. A start with parallel spins that is relaxed from there reaches no clearly lower form.", "It is a half-metal, with its gap in the minority spin. The polarisation's average reaches an edge of that gap, so the polarisation isn't a half-metal's 100% in the other spin, and the crystal may only be near one."]}}